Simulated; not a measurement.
{"subject": "Diffusion of Ge along the Σ7 (21-30)[0001] symmetric tilt boundary of Ru (hcp)", "series": ["Solutes and the host's own atoms diffusing along the Σ7 (21-30)[0001] symmetric tilt boundary of Ru (hcp), in which the moving element changes", "Diffusion of Ge along grain boundaries of Ru (hcp), in which the boundary changes", "Diffusion of Ge along the Σ7 (21-30)[0001] symmetric tilt boundary of metals, in which the host changes"], "method": "Plane-wave PAW r²SCAN, at a cutoff of 450 eV, with no spin–orbit coupling, zero-point energy, tunnelling or entropy. The periodic cell has 108 sites and one defect, 8.3 Å from its images. Its size is fixed, as are the atoms at its second boundary, 12.2 Å away. The perfect crystal's cell has 96 sites, and meshes that are about as dense. A learned potential proposed the defect's forms and the hops between them, some of several atoms at once, within about 4.5 Å of the boundary. An optimiser of ours then relaxed on r²SCAN's forces the forms that might be lowest, and the forms and saddles of the lowest routes, aiming at 0.03 eV/Å, on 6 k-points and with a Gaussian smearing of 0.25 eV. Those runs had no spin. It passed by those of the host's hops that the potential, corrected by the case's DFT results, put about 0.3 eV or more under their route's top. For some lesser hop it found only a path that stays under the route's top, and no saddle. Hops in which atoms pass from site to site in a ring round the cell were left out. Each relaxed hop was traced from end to end, in steps that move no atom by more than about 1 Å, so a short one may have no points but its ends and its top. No frequencies were calculated. Each energy is a single point on 39 k-points, with a search for lower electronic states, extrapolated from a smearing of 0.15 eV. There the program solves a few k-points and interpolates to the rest, and the search's trials take a coarser mesh. The other methods are such single points on r²SCAN's deciding structures, on 39 k-points, scaled to their own volume of Ru: PBEsol (360 eV, lengths × 0.9954) and RPBE (360 eV, lengths × 1.0116). Lengths, charges and moments are r²SCAN's. A route is a chain of hops that carries Ge on without end, at least partly along the named direction, and its migration barrier is its highest point over that defect's lowest form. A guest and its vacancy or extra atom travel together, within about half the cell's width, so routes on which they part are left out. Each activation energy counts from the lowest state in its own cell, so where the boundary binds the mover it can have a higher one than the crystal and still carry more. An activation energy adds the cost of forming that defect from the lowest state of Ge in the same cell, with the host's atoms taken from or given to the perfect crystal.", "known_errors": "In random cases without a gap, a second search, twice as hard and on another potential, changed the easiest direction's value by 0.03 eV on average (2% of the mean value), and by over 0.1 eV in 4 of 32, and the other direction's by 0.02 eV on average (1% of the mean value), and by over 0.1 eV in 3 of 32. In tests, mostly of metals' grain boundaries, a new search in a cell of about twice the area changed the easiest direction's value by 0.15 eV on average (8% of the mean value), and by over 0.1 eV in 7 of 12, and the other direction's by 0.13 eV on average (6% of the mean value), and by over 0.1 eV in 3 of 11. One ordered boundary or interface at 0 K isn't a real one, which is more disordered and has many routes.", "lab_check": "This sort missed its lab check, of activation energies in metals. Differences between guests in one metal were off by 0.41 eV, or 148% of their measured size. Differences between metals' self-diffusion were off by 0.50 eV, or 54% of their measured size. Most guests' measurements are of the triple product, which includes segregation, and were compared with the route's top over the guest in the perfect crystal. The median of three of our higher-energy boundaries stood for a polycrystal. Each was taken in its easiest direction, though a real polycrystal needs the harder ones too.", "clean_boundary": {"method": "r²SCAN", "crystal": "hcp", "sigma": 7, "disorientation_deg": 21.79, "energy_J_m2": 1.841, "excess_volume_A": 0.29, "work_of_separation_J_m2": 5.22, "roomiest_hole_radius_A": 2.02, "roomiest_hole_radius_in_the_bulk_A": 1.89, "repeat_in_coincidence_cells": 1, "found_by": "A search of 1,330 trials on interatomic potentials, ranked by the learned PET-MAD, varied the grains' slide, the boundary's number of atoms and its repeat, at the crystal's composition. r²SCAN relaxed the lowest candidates, and this is the lowest of those that ended soundly, or the simplest that ties with it."}, "doubts": ["Some of these results are doubtful; see the notes after them."], "in_the_perfect_crystal": [{"defect": "Ge on a site", "searched": {"PET-MAD": {"starts": 5, "forms": 1}, "r²SCAN": {"forms": 1}}, "forms": [{"form": "A", "Ge": {"neighbours_A": {"Ru": [2.66, 2.66, 2.66, 2.66, 2.66, 2.67, 2.73, 2.73, 2.73, 2.73, 2.73, 2.73]}, "next_atom_beyond_those_A": 3.78, "Voronoi_volume_A3": 13.9, "from_the_nearest_Ru_site_A": 0.0, "Bader_charge_e": 0.19}, "over_the_lowest_form_eV": {"r²SCAN": 0.0}}], "lowest_form_over_the_lowest_state_of_Ge_here_eV": {"r²SCAN": 0.0, "PBEsol": 0.0, "RPBE": 0.0}}, {"defect": "Ge in place of Ru, with one Ru vacancy", "searched": {"PET-MAD": {"starts": 40, "forms": 9, "paths": 29}, "r²SCAN": {"forms": 2, "paths": 3, "further_tops_looked_at": 1}}, "forms": [{"form": "A", "Ge": {"neighbours_A": {"Ru": [2.61, 2.61, 2.65, 2.65, 2.7, 2.72, 2.72, 2.73, 2.73, 2.78, 2.78]}, "next_atom_beyond_those_A": 3.72, "Voronoi_volume_A3": 15.1, "from_the_nearest_Ru_site_A": 0.09, "Bader_charge_e": 0.16}, "emptiest_Ru_site_before_it_was_emptied": {"neighbours_A": {"Ru": [2.64, 2.64, 2.64, 2.64, 2.64, 2.64, 2.7, 2.7, 2.7, 2.7, 2.7, 2.7]}, "next_atom_beyond_those_A": 3.78, "Voronoi_volume_A3": 13.5}, "nearest_atom_to_that_site_now_A": 2.55, "Ge_to_that_A": 2.55, "over_the_lowest_form_eV": {"r²SCAN": 0.0}}, {"form": "B", "Ge": {"neighbours_A": {"Ru": [2.64, 2.64, 2.66, 2.66, 2.66, 2.69, 2.69, 2.73, 2.74, 2.77, 2.81]}, "next_atom_beyond_those_A": 3.73, "Voronoi_volume_A3": 15.0, "from_the_nearest_Ru_site_A": 0.07, "Bader_charge_e": 0.14}, "emptiest_Ru_site_before_it_was_emptied": {"neighbours_A": {"Ru": [2.64, 2.64, 2.64, 2.64, 2.64, 2.64, 2.7, 2.7, 2.7, 2.7, 2.7, 2.7]}, "next_atom_beyond_those_A": 3.78, "Voronoi_volume_A3": 13.5}, "nearest_atom_to_that_site_now_A": 2.61, "Ge_to_that_A": 2.64, "over_the_lowest_form_eV": {"r²SCAN": 0.09}}], "lowest_form_over_the_lowest_state_of_Ge_here_eV": {"r²SCAN": 2.39, "PBEsol": 2.6, "RPBE": 2.25}, "main_hops": [{"hop": 1, "between_forms": ["A", "A"], "atoms_that_move_A": [["Ge", 2.46]], "Ge_at_the_top": {"neighbours_A": {"Ru": [2.41, 2.41, 2.41, 2.41]}, "next_atom_beyond_those_A": 3.0, "Voronoi_volume_A3": 17.2, "Bader_charge_e": 0.35}, "top_over_its_two_ends_eV": {"r²SCAN": [0.6, 0.6]}, "top_over_the_lowest_form_eV": {"r²SCAN": 0.6}}, {"hop": 2, "between_forms": ["A", "A"], "atoms_that_move_A": [["Ru", 2.68]], "Ru_at_the_top": {"neighbours_A": {"Ge": [2.4], "Ru": [2.42, 2.51, 2.53, 2.78, 2.79, 2.89, 2.89]}, "next_atom_beyond_those_A": 3.45, "Voronoi_volume_A3": 16.9, "Bader_charge_e": -0.01}, "top_over_its_two_ends_eV": {"r²SCAN": [2.06, 2.06]}, "top_over_the_lowest_form_eV": {"r²SCAN": 2.06}}], "lowest_route_in_any_direction": {"hops_in_a_repeat": 5, "repeat_A": 2.7, "highest_hop": 2, "migration_barrier_eV": {"r²SCAN": 2.06, "PBEsol": 2.14, "RPBE": 1.91}}}, {"defect": "Ge as an interstitial, or on a site beside an interstitial Ru atom", "not_calculated": "The learned potential put this defect's forms, and any routes that it found, over 1 eV above another's."}], "at_the_boundary": [{"defect": "Ge on a site", "searched": {"PET-MAD": {"starts": 35, "forms": 20}, "r²SCAN": {"forms": 4}}, "forms": [{"form": "A", "Ge": {"height_A": 0.69, "neighbours_A": {"Ru": [2.38, 2.44, 2.51, 2.6, 2.6, 2.61, 2.65, 2.65, 2.77]}, "next_atom_beyond_those_A": 3.26, "Voronoi_volume_A3": 13.8, "from_the_nearest_Ru_site_A": 0.18, "Bader_charge_e": 0.2}, "over_the_lowest_form_eV": {"r²SCAN": 0.0}}], "lowest_form_over_the_lowest_state_of_Ge_here_eV": {"r²SCAN": 0.0, "PBEsol": 0.0, "RPBE": 0.0}}, {"defect": "Ge in place of Ru, with one Ru vacancy", "searched": {"PET-MAD": {"starts": 292, "forms": 266, "paths": 645}, "r²SCAN": {"forms": 13, "paths": 14, "further_tops_looked_at": 14}}, "forms": [{"form": "A", "Ge": {"height_A": 0.71, "neighbours_A": {"Ru": [2.34, 2.38, 2.46, 2.57, 2.58, 2.61, 2.61, 2.65, 2.77]}, "next_atom_beyond_those_A": 3.24, "Voronoi_volume_A3": 13.4, "from_the_nearest_Ru_site_A": 0.16, "Bader_charge_e": 0.24}, "emptiest_Ru_site_before_it_was_emptied": {"height_A": 0.61, "neighbours_A": {"Ru": [2.38, 2.41, 2.55, 2.62, 2.62, 2.65, 2.65, 2.69, 2.91, 3.07, 3.07]}, "next_atom_beyond_those_A": 3.51, "Voronoi_volume_A3": 14.0}, "nearest_atom_to_that_site_now_A": 2.12, "Ge_to_that_A": 4.26, "over_the_lowest_form_eV": {"r²SCAN": 0.0}}, {"form": "B", "Ge": {"height_A": 0.71, "neighbours_A": {"Ru": [2.7, 2.7, 2.8, 2.8, 2.85, 2.85, 2.86, 2.89, 3.03, 3.07, 3.15, 3.24]}, "next_atom_beyond_those_A": 3.74, "Voronoi_volume_A3": 18.0, "from_the_nearest_Ru_site_A": 0.45, "Bader_charge_e": 0.1}, "emptiest_Ru_site_before_it_was_emptied": {"height_A": 0.61, "neighbours_A": {"Ru": [2.38, 2.41, 2.55, 2.62, 2.62, 2.65, 2.65, 2.69, 2.91, 3.07, 3.07]}, "next_atom_beyond_those_A": 3.51, "Voronoi_volume_A3": 14.0}, "nearest_atom_to_that_site_now_A": 2.08, "Ge_to_that_A": 2.08, "over_the_lowest_form_eV": {"r²SCAN": 0.91}}, {"form": "C", "Ge": {"height_A": 0.73, "neighbours_A": {"Ru": [2.34, 2.36, 2.38, 2.65, 2.69, 2.76, 2.79, 2.84]}, "next_atom_beyond_those_A": 3.31, "Voronoi_volume_A3": 15.7, "from_the_nearest_Ru_site_A": 1.5, "Bader_charge_e": 0.28}, "emptiest_Ru_site_before_it_was_emptied": {"height_A": 0.61, "neighbours_A": {"Ru": [2.38, 2.41, 2.55, 2.62, 2.62, 2.65, 2.65, 2.69, 2.91, 3.07, 3.07]}, "next_atom_beyond_those_A": 3.51, "Voronoi_volume_A3": 14.0}, "nearest_atom_to_that_site_now_A": 2.15, "Ge_to_that_A": 3.48, "host_atoms_well_off_their_sites": 1, "over_the_lowest_form_eV": {"r²SCAN": 1.71}}, {"form": "D", "Ge": {"height_A": 1.08, "neighbours_A": {"Ru": [2.42, 2.52, 2.57, 2.63, 2.68, 2.69, 2.73, 2.78]}, "next_atom_beyond_those_A": 3.07, "Voronoi_volume_A3": 15.0, "from_the_nearest_Ru_site_A": 0.21, "Bader_charge_e": 0.17}, "emptiest_Ru_site_before_it_was_emptied": {"height_A": 1.97, "neighbours_A": {"Ru": [2.56, 2.6, 2.62, 2.62, 2.63, 2.63, 2.63, 2.65, 2.65, 2.65, 2.9]}, "next_atom_beyond_those_A": 3.69, "Voronoi_volume_A3": 13.7}, "nearest_atom_to_that_site_now_A": 2.36, "Ge_to_that_A": 3.94, "over_the_lowest_form_eV": {"r²SCAN": 1.77}}, {"form": "E", "Ge": {"height_A": 0.69, "neighbours_A": {"Ru": [2.58, 2.58, 2.63, 2.63, 2.72, 2.8, 2.8, 2.82, 2.82, 2.96, 2.98]}, "next_atom_beyond_those_A": 3.87, "Voronoi_volume_A3": 15.6, "from_the_nearest_Ru_site_A": 0.16, "Bader_charge_e": 0.11}, "emptiest_Ru_site_before_it_was_emptied": {"height_A": 0.56, "neighbours_A": {"Ru": [2.56, 2.59, 2.61, 2.62, 2.65, 2.65, 2.65, 2.66, 2.66, 2.66, 2.66]}, "next_atom_beyond_those_A": 3.6, "Voronoi_volume_A3": 13.4}, "nearest_atom_to_that_site_now_A": 2.41, "Ge_to_that_A": 2.69, "over_the_lowest_form_eV": {"r²SCAN": 1.8}}, {"form": "F", "Ge": {"height_A": 0.78, "neighbours_A": {"Ru": [2.55, 2.55, 2.64, 2.65, 2.69, 2.69, 2.77, 2.77, 2.8, 2.89, 2.9]}, "next_atom_beyond_those_A": 3.81, "Voronoi_volume_A3": 14.7, "from_the_nearest_Ru_site_A": 0.15, "Bader_charge_e": 0.1}, "emptiest_Ru_site_before_it_was_emptied": {"height_A": 1.97, "neighbours_A": {"Ru": [2.56, 2.6, 2.62, 2.62, 2.63, 2.63, 2.63, 2.65, 2.65, 2.65, 2.9]}, "next_atom_beyond_those_A": 3.69, "Voronoi_volume_A3": 13.7}, "nearest_atom_to_that_site_now_A": 2.32, "Ge_to_that_A": 3.05, "over_the_lowest_form_eV": {"r²SCAN": 1.8}}, {"form": "G", "Ge": {"height_A": 0.54, "neighbours_A": {"Ru": [2.49, 2.55, 2.6, 2.64, 2.64, 2.73, 2.73, 2.73, 2.73, 2.73]}, "next_atom_beyond_those_A": 3.55, "Voronoi_volume_A3": 15.1, "from_the_nearest_Ru_site_A": 0.11, "Bader_charge_e": 0.14}, "emptiest_Ru_site_before_it_was_emptied": {"height_A": 0.81, "neighbours_A": {"Ru": [2.59, 2.59, 2.64, 2.64, 2.65, 2.71, 2.71, 2.72, 2.83, 2.88, 2.9, 2.91]}, "next_atom_beyond_those_A": 3.82, "Voronoi_volume_A3": 14.3}, "nearest_atom_to_that_site_now_A": 2.55, "Ge_to_that_A": 2.55, "over_the_lowest_form_eV": {"r²SCAN": 2.15}}], "main_hops": [{"hop": 1, "between_forms": ["C", "C"], "atoms_that_move_A": [["Ge", 2.16], ["Ru", 1.63], ["Ru", 1.63]], "Ge_at_the_top": {"height_A": 0.76, "neighbours_A": {"Ru": [2.24, 2.25, 2.34, 2.41, 2.53, 2.54, 2.69]}, "next_atom_beyond_those_A": 3.19, "Voronoi_volume_A3": 13.3, "Bader_charge_e": 0.24}, "top_over_its_two_ends_eV": {"r²SCAN": [0.28, 0.28]}, "top_over_the_lowest_form_eV": {"r²SCAN": 2.0}}, {"hop": 2, "between_forms": ["B", "D"], "atoms_that_move_A": [["Ru", 2.76]], "Ru_at_the_top": {"height_A": 1.33, "neighbours_A": {"Ru": [2.38, 2.43, 2.52, 2.69, 2.7, 2.85], "Ge": [2.65]}, "next_atom_beyond_those_A": 3.15, "Voronoi_volume_A3": 16.0, "Bader_charge_e": -0.0}, "top_over_its_two_ends_eV": {"r²SCAN": [1.34, 0.49]}, "top_over_the_lowest_form_eV": {"r²SCAN": 2.25}}, {"hop": 3, "between_forms": ["G", "E"], "atoms_that_move_A": [["Ge", 2.59]], "Ge_at_the_top": {"height_A": 0.12, "neighbours_A": {"Ru": [2.37, 2.43, 2.43, 2.53]}, "next_atom_beyond_those_A": 2.9, "Voronoi_volume_A3": 17.4, "Bader_charge_e": 0.31}, "top_over_its_two_ends_eV": {"r²SCAN": [0.49, 0.84]}, "top_over_the_lowest_form_eV": {"r²SCAN": 2.64}}, {"hop": 4, "between_forms": ["one that isn't listed", "one that isn't listed"], "atoms_that_move_A": [["Ru", 1.49], ["Ru", 1.43], ["Ru", 1.33]], "Ru_at_the_top": {"height_A": 1.54, "neighbours_A": {"Ru": [2.39, 2.44, 2.47, 2.53, 2.55, 2.72, 2.95, 2.96], "Ge": [2.42]}, "next_atom_beyond_those_A": 3.2, "Voronoi_volume_A3": 13.7, "Bader_charge_e": -0.08}, "top_over_the_lowest_form_eV": {"r²SCAN": 2.65}}, {"hop": 5, "between_forms": ["one that isn't listed", "one that isn't listed"], "atoms_that_move_A": [["Ru", 2.57], ["Ru", 2.26]], "Ru_at_the_top": {"height_A": 1.77, "neighbours_A": {"Ru": [2.43, 2.46, 2.48, 2.58, 2.7, 2.79, 2.81, 2.85, 2.87]}, "next_atom_beyond_those_A": 3.33, "Voronoi_volume_A3": 15.5, "Bader_charge_e": -0.0}, "top_over_the_lowest_form_eV": {"r²SCAN": 2.67}}, {"hop": 6, "between_forms": ["E", "F"], "atoms_that_move_A": [["Ru", 2.18]], "Ru_at_the_top": {"height_A": 0.93, "neighbours_A": {"Ge": [2.47], "Ru": [2.47, 2.47, 2.7, 2.7, 2.95, 2.96, 3.04]}, "next_atom_beyond_those_A": 3.24, "Voronoi_volume_A3": 17.3, "Bader_charge_e": -0.03}, "top_over_its_two_ends_eV": {"r²SCAN": [0.89, 0.89]}, "top_over_the_lowest_form_eV": {"r²SCAN": 2.69}}], "lowest_route_along_[0001]": {"hops_in_a_repeat": 7, "repeat_A": {"[0001]": 4.26, "[4-510]": 0.0}, "highest_hop": 2, "migration_barrier_eV": {"r²SCAN": 2.25, "PBEsol": 2.27, "RPBE": 2.03}}, "lowest_route_along_[4-510]": {"hops_in_a_repeat": 13, "repeat_A": {"[0001]": 0.0, "[4-510]": 7.15}, "highest_hop": 6, "migration_barrier_eV": {"r²SCAN": 2.69, "PBEsol": 2.79, "RPBE": 2.46}}}, {"defect": "Ge as an interstitial, or on a site beside an interstitial Ru atom", "searched": {"PET-MAD": {"starts": 210, "forms": 93, "paths": 1304}, "r²SCAN": {"forms": 19, "paths": 15, "further_tops_looked_at": 46}}, "forms": [{"form": "A", "Ge": {"height_A": 1.84, "neighbours_A": {"Ru": [2.25, 2.33, 2.46, 2.47, 2.55, 2.6, 2.61, 2.71, 2.78]}, "next_atom_beyond_those_A": 3.34, "Voronoi_volume_A3": 13.0, "from_the_nearest_Ru_site_A": 0.88, "Bader_charge_e": 0.25}, "Ru_atom_farthest_off_a_site": {"height_A": 0.38, "neighbours_A": {"Ge": [2.25], "Ru": [2.47, 2.52, 2.53, 2.6, 2.62, 2.62, 2.7, 2.77]}, "next_atom_beyond_those_A": 3.21, "Voronoi_volume_A3": 13.8, "from_the_nearest_Ru_site_A": 1.39}, "Ge_to_that_A": 2.25, "host_atoms_well_off_their_sites": 1, "over_the_lowest_form_eV": {"r²SCAN": 0.0}}, {"form": "B", "Ge": {"height_A": 1.82, "neighbours_A": {"Ru": [2.25, 2.34, 2.45, 2.48, 2.54, 2.57, 2.61, 2.71, 2.74]}, "next_atom_beyond_those_A": 3.36, "Voronoi_volume_A3": 12.9, "from_the_nearest_Ru_site_A": 0.86, "Bader_charge_e": 0.25}, "Ru_atom_farthest_off_a_site": {"height_A": 0.39, "neighbours_A": {"Ge": [2.25], "Ru": [2.48, 2.52, 2.54, 2.58, 2.63, 2.63, 2.71, 2.78]}, "next_atom_beyond_those_A": 3.22, "Voronoi_volume_A3": 13.9, "from_the_nearest_Ru_site_A": 1.41}, "Ge_to_that_A": 2.25, "host_atoms_well_off_their_sites": 2, "over_the_lowest_form_eV": {"r²SCAN": 0.05}}, {"form": "C", "Ge": {"height_A": 0.67, "neighbours_A": {"Ru": [2.25, 2.32, 2.46, 2.47, 2.54, 2.6, 2.6, 2.66, 2.7]}, "next_atom_beyond_those_A": 3.35, "Voronoi_volume_A3": 12.7, "from_the_nearest_Ru_site_A": 1.68, "Bader_charge_e": 0.23}, "over_the_lowest_form_eV": {"r²SCAN": 0.05}}, {"form": "D", "Ge": {"height_A": 1.13, "neighbours_A": {"Ru": [2.49, 2.53, 2.6, 2.63, 2.66, 2.72, 2.74, 2.85, 3.01, 3.01, 3.17]}, "next_atom_beyond_those_A": 3.62, "Voronoi_volume_A3": 15.5, "from_the_nearest_Ru_site_A": 0.22, "Bader_charge_e": 0.17}, "Ru_atom_farthest_off_a_site": {"height_A": 0.53, "neighbours_A": {"Ru": [2.16, 2.43, 2.58, 2.59, 2.59, 2.59, 2.67, 2.68], "Ge": [2.53]}, "next_atom_beyond_those_A": 3.43, "Voronoi_volume_A3": 13.1, "from_the_nearest_Ru_site_A": 1.53}, "Ge_to_that_A": 2.53, "host_atoms_well_off_their_sites": 1, "over_the_lowest_form_eV": {"r²SCAN": 0.6}}, {"form": "E", "Ge": {"height_A": 0.59, "neighbours_A": {"Ru": [2.53, 2.58, 2.6, 2.61, 2.66, 2.66, 2.75, 2.75, 2.76, 2.76, 2.77, 2.83]}, "next_atom_beyond_those_A": 3.61, "Voronoi_volume_A3": 13.7, "from_the_nearest_Ru_site_A": 0.12, "Bader_charge_e": 0.21}, "Ru_atom_farthest_off_a_site": {"height_A": 0.45, "neighbours_A": {"Ru": [2.1, 2.48, 2.55, 2.55, 2.56, 2.58, 2.67, 2.67], "Ge": [2.77]}, "next_atom_beyond_those_A": 3.47, "Voronoi_volume_A3": 13.3, "from_the_nearest_Ru_site_A": 1.45}, "Ge_to_that_A": 2.77, "host_atoms_well_off_their_sites": 1, "over_the_lowest_form_eV": {"r²SCAN": 0.68}}, {"form": "F", "Ge": {"height_A": 0.92, "neighbours_A": {"Ru": [2.57, 2.58, 2.68, 2.68, 2.68, 2.69, 2.73, 2.73, 2.78, 2.78, 2.85, 3.14]}, "next_atom_beyond_those_A": 3.58, "Voronoi_volume_A3": 14.6, "from_the_nearest_Ru_site_A": 0.15, "Bader_charge_e": 0.18}, "Ru_atom_farthest_off_a_site": {"height_A": 0.48, "neighbours_A": {"Ru": [2.14, 2.49, 2.58, 2.58, 2.59, 2.62, 2.62, 2.69], "Ge": [2.57]}, "next_atom_beyond_those_A": 3.46, "Voronoi_volume_A3": 13.4, "from_the_nearest_Ru_site_A": 1.48}, "Ge_to_that_A": 2.57, "host_atoms_well_off_their_sites": 1, "over_the_lowest_form_eV": {"r²SCAN": 1.04}}], "main_hops": [{"hop": 1, "between_forms": ["D", "one that isn't listed"], "atoms_that_move_A": [["Ru", 1.57], ["Ru", 0.9]], "Ru_at_the_top": {"height_A": 0.62, "neighbours_A": {"Ru": [2.39, 2.4, 2.44, 2.5, 2.61, 2.69, 2.72], "Ge": [2.41]}, "next_atom_beyond_those_A": 3.38, "Voronoi_volume_A3": 14.4, "Bader_charge_e": -0.03}, "top_over_the_lowest_form_eV": {"r²SCAN": 0.94}}, {"hop": 2, "between_forms": ["C", "D"], "atoms_that_move_A": [["Ge", 2.22], ["Ru", 2.22]], "Ge_at_the_top": {"height_A": 0.71, "neighbours_A": {"Ru": [2.34, 2.36, 2.42, 2.43, 2.43]}, "next_atom_beyond_those_A": 2.79, "Voronoi_volume_A3": 14.5, "Bader_charge_e": 0.33}, "top_over_its_two_ends_eV": {"r²SCAN": [0.93, 0.38]}, "top_over_the_lowest_form_eV": {"r²SCAN": 0.98}}, {"hop": 3, "between_forms": ["one that isn't listed", "one that isn't listed"], "atoms_that_move_A": [["Ru", 2.63]], "Ru_at_the_top": {"height_A": 0.51, "neighbours_A": {"Ru": [2.19, 2.47, 2.48], "Ge": [2.41]}, "next_atom_beyond_those_A": 2.81, "Voronoi_volume_A3": 16.6, "Bader_charge_e": -0.02}, "top_over_the_lowest_form_eV": {"r²SCAN": 3.14}}, {"hop": 4, "between_forms": ["F", "E"], "atoms_that_move_A": [["Ru", 2.79], ["Ge", 2.56], ["Ru", 2.51], ["Ru", 1.51]], "Ge_at_the_top": {"height_A": 0.07, "neighbours_A": {"Ru": [2.36, 2.4, 2.43, 2.56, 2.58, 2.6]}, "next_atom_beyond_those_A": 2.93, "Voronoi_volume_A3": 14.3, "Bader_charge_e": 0.25}, "top_over_its_two_ends_eV": {"r²SCAN": [2.14, 2.5]}, "top_over_the_lowest_form_eV": {"r²SCAN": 3.18}}], "lowest_route_along_[0001]": {"hops_in_a_repeat": 6, "repeat_A": {"[0001]": 4.26, "[4-510]": 0.0}, "highest_hop": 2, "migration_barrier_eV": {"r²SCAN": 0.98, "PBEsol": 1.09, "RPBE": 0.92}}, "lowest_route_along_[4-510]": {"hops_in_a_repeat": 13, "repeat_A": {"[0001]": 0.0, "[4-510]": 7.15}, "highest_hop": 4, "migration_barrier_eV": {"r²SCAN": 3.18, "PBEsol": 3.47, "RPBE": 2.97}}}], "result": {"in the perfect crystal": {"carried_in_r²SCAN_by": "Ge in place of Ru, with one Ru vacancy", "activation_energy_eV": {"r²SCAN": 4.45, "PBEsol": 4.74, "RPBE": 4.16}}, "along [0001]": {"carried_in_r²SCAN_by": "Ge as an interstitial, or on a site beside an interstitial Ru atom", "activation_energy_eV": {"r²SCAN": 2.27, "PBEsol": 2.49, "RPBE": 2.15}}, "along [4-510]": {"carried_in_r²SCAN_by": "Ge in place of Ru, with one Ru vacancy", "activation_energy_eV": {"r²SCAN": 3.49, "PBEsol": 3.72, "RPBE": 3.25}}, "segregation_energy_eV_negative_if_bound": {"r²SCAN": -1.22, "PBEsol": -1.27, "RPBE": -1.13}, "easiest_top_over_the_lowest_state_in_the_perfect_crystal_eV": {"r²SCAN": 1.05, "PBEsol": 1.21, "RPBE": 1.01}, "easiest_direction_less_the_perfect_crystal_eV": {"r²SCAN": -2.18, "PBEsol": -2.25, "RPBE": -2.01}, "agreement": "The methods agree on the sign. In r²SCAN, PBEsol and RPBE the activation energy is lower along the boundary. They span 0.24 eV, or 11% of the largest.", "with_the_segregation_energy_counted": {"about": "That difference plus the segregation energy is the change in the activation energy of the flux of Ge, while it's dilute and in equilibrium with the perfect crystal. A strongly bound one soon fills its sites, and then gains less.", "easiest_direction_less_the_perfect_crystal_eV": {"r²SCAN": -3.4, "PBEsol": -3.53, "RPBE": -3.15}, "agreement": "The methods agree on the sign. In r²SCAN, PBEsol and RPBE that flux has a lower activation energy along the boundary. They span 0.38 eV, or 11% of the largest."}, "log10_rates": {"about": "The common logarithm of (kT/h) exp(−E/kT), per second, with that activation energy as E. The prefactor is assumed, and entropies and correlation are left out, so it may be off by a few powers of ten.", "at_100_C": {"easiest direction": {"r²SCAN": -17.8, "PBEsol": -20.7, "RPBE": -16.1, "spread": 4.6}, "perfect crystal": {"r²SCAN": -47.2, "PBEsol": -51.1, "RPBE": -43.3, "spread": 7.8}}, "at_400_C": {"easiest direction": {"r²SCAN": -3.8, "PBEsol": -5.5, "RPBE": -2.9, "spread": 2.6}, "perfect crystal": {"r²SCAN": -20.2, "PBEsol": -22.3, "RPBE": -18.0, "spread": 4.3}}}}, "structures": {"of": "Ge as an interstitial, or on a site beside an interstitial Ru atom, at the boundary, relaxed in r²SCAN", "cell_A": [[4.2623, 7.1544, 0.0], [-4.2623, 7.1544, 0.0], [0.0, 0.0, 24.4834]], "boundary_at_z_A": 12.24, "symbols": "Ru Ru Ru Ru Ru Ru Ru Ru Ru Ru Ru Ru Ru Ru Ru Ru Ru Ru Ru Ru Ru Ru Ru Ru Ru Ru Ru Ru Ru Ru Ru Ru Ru Ru Ru Ru Ru Ru Ru Ru Ru Ru Ru Ru Ru Ru Ru Ru Ru Ru Ru Ru Ru Ru Ru Ru Ru Ru Ru Ru Ru Ru Ru Ru Ru Ru Ru Ru Ru Ru Ru Ru Ru Ru Ru Ru Ru Ru Ru Ru Ru Ru Ru Ru Ru Ru Ru Ru Ru Ru Ru Ru Ru Ru Ru Ru Ru Ru Ru Ru Ru Ru Ru Ru Ru Ru Ru Ru Ge", "lowest_form_A": [[1.07, 2.71, 0.56], [3.2, 4.31, 0.59], [1.07, 0.13, 0.99], [3.2, 1.68, 1.77], [1.07, 2.33, 22.51], [3.2, 6.45, 23.43], [1.07, 4.99, 23.68], [3.2, 1.66, 23.88], [1.07, 9.87, 0.56], [3.2, 11.46, 0.59], [1.07, 7.28, 0.99], [3.2, 8.84, 1.77], [1.07, 9.48, 22.51], [3.2, 13.6, 23.43], [1.07, 12.14, 23.68], [3.2, 8.81, 23.88], [1.07, 4.82, 2.05], [3.2, 6.3, 2.32], [1.07, 2.24, 3.11], [3.21, 3.79, 3.27], [1.08, 6.85, 3.8], [3.21, 1.21, 4.26], [1.08, 4.31, 4.74], [3.21, 5.84, 5.0], [1.09, 1.75, 5.68], [3.22, 3.27, 5.94], [1.09, 6.36, 6.47], [3.22, 0.72, 6.86], [1.09, 3.8, 7.39], [3.22, 5.33, 7.63], [1.1, 1.25, 8.32], [3.22, 2.77, 8.6], [1.11, 5.86, 9.07], [3.23, 0.2, 9.46], [1.11, 3.29, 10.09], [3.22, 4.83, 10.26], [1.18, 0.78, 10.95], [3.24, 2.24, 11.38], [1.05, 5.44, 11.61], [3.2, 4.42, 12.81], [1.06, 2.83, 12.82], [3.41, 6.86, 11.87], [0.97, 5.41, 14.03], [3.16, 2.35, 14.34], [1.09, 0.82, 14.63], [3.18, 4.84, 15.46], [1.05, 3.34, 15.59], [3.15, 0.28, 16.15], [1.02, 5.93, 16.56], [3.17, 2.83, 17.06], [1.06, 1.31, 17.34], [3.18, 5.41, 18.02], [1.05, 3.88, 18.26], [3.18, 0.8, 18.81], [1.05, 6.43, 19.2], [3.18, 3.36, 19.72], [1.06, 1.83, 19.95], [3.18, 5.91, 20.68], [1.06, 4.38, 20.94], [3.19, 1.31, 21.37], [1.06, 6.95, 21.82], [3.19, 3.9, 22.42], [1.07, 11.97, 2.05], [3.2, 13.46, 2.32], [1.07, 9.4, 3.11], [3.21, 10.95, 3.28], [1.08, 14.01, 3.8], [3.21, 8.37, 4.25], [1.08, 11.46, 4.74], [3.21, 13.0, 5.0], [1.08, 8.9, 5.69], [3.22, 10.43, 5.94], [1.08, 13.51, 6.47], [3.22, 7.88, 6.82], [1.08, 10.96, 7.4], [3.22, 12.49, 7.63], [1.08, 8.4, 8.32], [3.23, 9.93, 8.61], [1.09, 13.02, 9.08], [3.21, 7.42, 9.41], [1.08, 10.43, 10.08], [3.24, 11.97, 10.21], [1.07, 7.89, 11.01], [3.22, 9.41, 11.28], [1.15, 12.51, 11.58], [3.2, 11.56, 12.78], [1.08, 9.97, 12.82], [3.18, 14.14, 13.27], [1.08, 12.61, 14.0], [3.18, 9.49, 14.32], [0.94, 8.0, 14.7], [3.16, 12.02, 15.4], [1.05, 10.5, 15.57], [3.18, 7.46, 16.34], [1.07, 13.08, 16.57], [3.17, 9.98, 17.05], [1.02, 8.46, 17.34], [3.18, 12.58, 18.02], [1.05, 11.04, 18.26], [3.18, 7.97, 18.85], [1.05, 13.58, 19.2], [3.18, 10.51, 19.72], [1.05, 8.99, 19.95], [3.19, 13.06, 20.67], [1.06, 11.54, 20.94], [3.19, 8.47, 21.38], [1.06, 14.11, 21.82], [3.19, 11.05, 22.41], [3.05, 6.89, 14.09]], "top_of_the_easiest_route_A": [[1.07, 2.71, 0.56], [3.2, 4.31, 0.59], [1.07, 0.13, 0.99], [3.2, 1.68, 1.77], [1.07, 2.33, 22.51], [3.2, 6.45, 23.43], [1.07, 4.99, 23.68], [3.2, 1.66, 23.88], [1.07, 9.87, 0.56], [3.2, 11.46, 0.59], [1.07, 7.28, 0.99], [3.2, 8.84, 1.77], [1.07, 9.48, 22.51], [3.2, 13.6, 23.43], [1.07, 12.14, 23.68], [3.2, 8.81, 23.88], [1.06, 4.82, 2.05], [3.2, 6.3, 2.31], [1.06, 2.25, 3.1], [3.2, 3.8, 3.27], [1.06, 6.86, 3.79], [3.2, 1.22, 4.25], [1.06, 4.31, 4.73], [3.19, 5.84, 4.99], [1.06, 1.75, 5.68], [3.19, 3.28, 5.94], [1.06, 6.36, 6.47], [3.2, 0.74, 6.81], [1.07, 3.82, 7.4], [3.19, 5.35, 7.64], [1.03, 1.26, 8.29], [3.23, 2.77, 8.61], [1.09, 5.86, 9.09], [3.09, 0.22, 9.34], [1.08, 3.27, 9.99], [3.23, 4.82, 10.23], [1.05, 0.72, 11.11], [3.15, 2.31, 11.32], [1.11, 5.23, 11.58], [3.25, 4.41, 12.84], [1.08, 2.84, 12.84], [3.32, 6.9, 13.61], [1.09, 5.43, 14.02], [3.22, 2.32, 14.36], [1.06, 0.86, 14.77], [3.19, 4.88, 15.42], [1.07, 3.36, 15.59], [3.21, 0.3, 16.22], [1.07, 5.94, 16.57], [3.2, 2.82, 17.07], [1.07, 1.3, 17.36], [3.2, 5.41, 18.03], [1.07, 3.88, 18.27], [3.2, 0.8, 18.83], [1.07, 6.43, 19.2], [3.2, 3.36, 19.73], [1.07, 1.83, 19.96], [3.2, 5.91, 20.67], [1.07, 4.38, 20.94], [3.2, 1.31, 21.38], [1.07, 6.95, 21.82], [3.2, 3.9, 22.42], [1.06, 11.98, 2.05], [3.19, 13.46, 2.31], [1.07, 9.4, 3.11], [3.2, 10.95, 3.27], [1.06, 14.01, 3.8], [3.19, 8.38, 4.26], [1.06, 11.46, 4.74], [3.2, 13.0, 4.99], [1.07, 8.9, 5.7], [3.2, 10.43, 5.93], [1.06, 13.51, 6.48], [3.19, 7.88, 6.84], [1.06, 10.97, 7.39], [3.2, 12.49, 7.64], [1.07, 8.4, 8.3], [3.18, 9.95, 8.6], [1.05, 12.97, 9.06], [3.23, 7.37, 9.48], [1.07, 10.43, 10.09], [3.18, 12.0, 10.21], [2.07, 7.57, 11.77], [3.3, 9.56, 11.25], [1.07, 12.69, 11.66], [3.19, 11.59, 12.83], [1.11, 9.95, 12.82], [3.0, 14.06, 13.65], [1.06, 12.48, 14.08], [3.2, 9.49, 14.36], [1.07, 7.97, 14.69], [3.21, 12.05, 15.41], [1.07, 10.48, 15.62], [3.2, 7.44, 16.21], [1.07, 13.08, 16.57], [3.2, 9.98, 17.07], [1.07, 8.45, 17.35], [3.2, 12.57, 18.03], [1.07, 11.03, 18.27], [3.2, 7.95, 18.82], [1.07, 13.59, 19.21], [3.2, 10.51, 19.73], [1.07, 8.98, 19.95], [3.2, 13.06, 20.67], [1.07, 11.54, 20.94], [3.2, 8.46, 21.38], [1.07, 14.11, 21.82], [3.2, 11.05, 22.42], [3.95, 0.03, 11.53]]}, "notes_on_the_results": {"doubts": ["For Ge as an interstitial, or on a site beside an interstitial Ru atom, at the boundary: in this narrow cell it can travel through its periodic image, by a closed row of displaced atoms or by leaving a part of itself behind, which is no lone defect's route. Such forms, and the hops whose proposed paths do so, were set aside. ", "For Ge as an interstitial, or on a site beside an interstitial Ru atom, at the boundary: its highest hop along [4-510] moves 4 atoms at once, by 9.4 Å in all, in a cell only 8.3 Å wide, so its barrier may depend on that width."]}, "run_times": ["search for forms and paths on the learned potential PET-MAD, 35 runs (95 to 109 atoms): 2 to 2,625 s each on 8 vCPUs (AMD EPYC, Intel Xeon).", "search for forms and paths on the learned potential PET-MAD, 3 runs (107 to 109 atoms): 2,015 to 5,224 s each on 16 vCPUs (AMD EPYC, Intel Xeon).", "force constants on the learned potential PET-MAD, from which DFT's optimiser starts, 25 runs (107 to 109 atoms): 31 to 153 s each on 8 vCPUs (AMD EPYC, Intel Xeon).", "r²SCAN relaxations of forms, paths and saddles in the DFT code, 39 runs (107 to 109 atoms): 14 to 327 s each on one H100.", "r²SCAN single point, with a search for lower electronic states, in the DFT code, 24 runs (107 to 109 atoms): 35 to 73 s each on one H100.", "PBEsol stresses of the perfect crystal, for its lattice, in the DFT code (2 atoms): 13 s on 16 vCPUs (AMD EPYC).", "PBEsol single point, with a search for lower electronic states, in the DFT code, 16 runs (95 to 109 atoms): 238 to 1,053 s each on 8 vCPUs (AMD EPYC, AMD EPYC 9755, Intel Xeon).", "RPBE stresses of the perfect crystal, for its lattice, in the DFT code (2 atoms): 13 s on 16 vCPUs (AMD EPYC).", "RPBE single point, with a search for lower electronic states, in the DFT code, 16 runs (95 to 109 atoms): 251 to 891 s each on 8 vCPUs (AMD EPYC, AMD EPYC 9755, Intel Xeon).", "r²SCAN relaxations of forms, paths and saddles in the DFT code, 7 runs (95 to 107 atoms): 210 to 2,880 s each on 8 vCPUs (AMD EPYC 9755, Intel Xeon).", "r²SCAN single point, with a search for lower electronic states, in the DFT code (108 atoms): 37 s on one H200.", "r²SCAN single point, with a search for lower electronic states, in the DFT code, 6 runs (95 to 96 atoms): 676 to 1,104 s each on 8 vCPUs (AMD EPYC, AMD EPYC 9755, Intel Xeon)."]}